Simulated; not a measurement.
{"formula": "Y3PtGa5", "space_group": "P-62m", "property": "relaxed structure and formation energy", "method": {"name": "r²SCAN", "program": "dft", "known_error": "On alloys and other crystals with few anions or none in our tests, it missed measured formation enthalpies by 0.05 eV per atom and volumes by 1.5% on average. Its competing phases and elements may have used any of our builds. Put on one zero, their energies agreed within 0.13 meV per atom in nine of ten, but about one magnetic run in fifty ended in another state."}, "notes": ["A learned potential took the relaxation's first steps, and DFT finished it. No distortion of lower symmetry was looked for, except any that an order of spins or orbitals brings, so the crystal may be unstable against one.", "The values with spin–orbit coupling rest on a further run, with no atom moved. All the others leave it out.", "The hull is built from a list of measured and predicted phases of these elements, in the same method. Most of those were relaxed by a learned potential and then loosely by DFT, which in a few left the potential's cell as it was.", "In our tests the cohesive energies of 22 transition metals missed by 0.4 eV per atom on average, and a compound carries its elements' errors in proportion.", "The states at the Fermi level are averaged over about 0.1 eV.", "A label such as Ga1 counts that element's sites, in the structure's order.", "The formation energy is relative to hcp Y (ferromagnetic in r²SCAN, unlike the real metal; the moments lower that metal by about 40 meV per Y atom), fcc Pt and α-Ga.", "Our list of phases has no other structure of this formula, so none was compared."], "values": {"formation_energy_eV_per_atom": -0.904, "energy_above_hull_meV_per_atom": 13, "cohesive_energy_eV_per_atom": 4.49, "band_gap_eV": 0.0, "states_at_fermi_level_per_eV_per_atom": 0.23, "unenhanced_sommerfeld_coefficient_mJ_per_K2_per_mol_of_atoms": 0.55, "density_g_per_cm3": 7.58, "volume_Å3_per_atom": 19.73, "magnetic_order": "none", "formation_energy_with_spin_orbit_eV_per_atom": -0.901, "band_gap_with_spin_orbit_eV": 0.0, "states_at_fermi_level_with_spin_orbit_per_eV_per_atom": 0.23, "dimensions_of_bonding": 3, "is_polar": false, "nearest_neighbours_Å": {"Ga–Ga": 2.7, "Pt–Ga": 2.7, "Y–Pt": 2.89}, "neighbours": {"Y": "1 Pt at 2.89 Å, 10 Ga (4 at 2.98, 2 at 3.20 and 4 at 3.29 Å) and 4 Y at 3.62 Å", "Pt": "6 Ga at 2.70 Å and 3 Y at 2.89 Å", "Ga1": "3 Ga at 2.70 Å and 6 Y at 2.98 Å", "Ga2": "4 Ga (2 at 2.70 and 2 at 2.89 Å), 2 Pt at 2.70 Å and 6 Y (2 at 3.20 and 4 at 3.29 Å)"}, "lowest_mixture_of_other_formulas": [{"formula": "YGa2", "space_group": "P6/mmm", "share_of_atoms": 0.667, "formation_energy_eV_per_atom": -0.773, "structure_is_from": "the Materials Project"}, {"formula": "YPtGa", "space_group": "Pnma", "share_of_atoms": 0.333, "formation_energy_eV_per_atom": -1.203, "structure_is_from": "the Materials Project"}], "energy_above_that_mixture_meV_per_atom": 13}, "structure": {"cell": {"a": 6.944, "c": 4.251}, "sites": [["Y", "3f", 0.4155, 0, 0], ["Pt", "1a", 0, 0, 0], ["Ga", "2d", "1/3", "2/3", 0.5], ["Ga", "3g", 0.7595, 0, 0.5]], "relaxed_in": "r²SCAN", "before_relaxation": {"source": "a guess, made by putting other elements into a known structure and scaling its cell", "space_group": "P-62m", "cell": {"a": 6.943, "c": 4.27}, "sites": [["Y", "3f", 0.4069, 0, 0], ["Pt", "1a", 0, 0, 0], ["Ga", "2d", "1/3", "2/3", 0.5], ["Ga", "3g", 0.7635, 0, 0.5]]}}, "notes_on_the_results": {"notes": ["No lower state came from starting with parallel spins.", "Its electrons could fill whole bands, but these overlap the next by at least 0.80 eV."]}, "run_times": {"relaxation_and_ground_state": ["The learned potential PET-MAD, first guess at the structure, which DFT may not use (9 atoms): 11 s on 4 vCPUs (Intel Xeon).", "r²SCAN single point, 5 runs (9 atoms): from 8 s (200 k-points, light settings) to 21 s (96 k-points, spin-polarised) on 4 vCPUs (AMD EPYC), summing to 79 s.", "r²SCAN relaxation (9 atoms, 243 k-points, 5 steps): 22 s on 4 vCPUs (AMD EPYC).", "r²SCAN single point with band energies (9 atoms, 324 k-points, bands at 134 k-points): 10 s on 16 vCPUs (AMD EPYC).", "r²SCAN single point with density of states (9 atoms, 175 k-points, 1,400-point k-mesh for the density of states): 19 s on 4 vCPUs (Intel Xeon).", "r²SCAN+SOC single point with density of states (9 atoms, 175 k-points, 1,400-point k-mesh for the density of states): 26 s on 16 vCPUs (AMD EPYC).", "Together these used 18 vCPU-minutes."]}}